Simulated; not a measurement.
{"formula": "GdNi2O4", "space_group": "C2/c", "property": "a calculation that gave no result", "of": {"calculation": "magnetocrystalline anisotropy", "settings": {"functional": "r2SCAN", "self-consistent": true}}, "method": {"name": "magnetocrystalline anisotropy, for the crystal as relaxed in r²SCAN+U (U = 2.4 eV on Ni)", "program": "dft"}, "notes": ["The remaining notes are on the crystal's structure and ground state.", "In our tests on oxides, the gap in r²SCAN with a U missed measured ones by 0.5 eV on average, and was about as often too wide as too narrow.", "r²SCAN+U can choose the wrong magnetic order, or give one to a crystal that really has none.", "With a U, an order of the d orbitals can distort a crystal far more than it really does."], "structure": {"cell": {"a": 7.392, "b": 9.71, "c": 5.692, "beta": 130.28}, "sites": [["Gd", "4e", 0, 0.372, 0.25], ["Ni", "4a", 0, 0, 0], ["Ni", "4c", 0.25, 0.25, 0], ["O", "8f", 0.109, 0.1813, 0.5893], ["O", "8f", 0.2043, 0.4356, 0.7901]], "relaxed_in": "r²SCAN+U (U = 2.4 eV on Ni)", "starting_structure": "a guess, made by putting other elements into another crystal's structure, and relaxing or resizing it with learned potentials"}, "ground_state": {"method": "r²SCAN+U", "program": "dft", "energy_above_hull_meV_per_atom": 118, "magnetic_order": "antiferromagnetic"}, "notes_on_the_results": {"notes": ["The anisotropy is not settled, since the spins' response to spin–orbit coupling comes out unstable. An unstable response may be the method's fault, or the calculated collinear order may be no minimum.", "The remaining notes are on the crystal's structure and ground state.", "The crystal's relaxation began in space group I4_1/a with 14 atoms in the primitive cell, and didn't keep that symmetry."]}, "run_times": {"this_calculation": ["r²SCAN single point with force-theorem magnetic anisotropy, stopped by an error, 3 runs (14 atoms, 60 k-points, spin-polarised): 54 to 91 s each on 16 vCPUs (AMD EPYC), summing to 3.3 min."]}}